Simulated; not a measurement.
{"formula": "NbAs", "space_group": "I4_1md", "property": "dilute substitutional solute", "of": {"solute": "Cu"}, "method": {"name": "r²SCAN supercell, relaxed in a fixed cell and corrected for its strain", "program": "our DFT code", "known_error": "In pure non-magnetic metals, plain r²SCAN missed 22 measured heats of solution by 0.13 eV on average and up to 0.5, 32 changes of volume by 0.6 Å³ and up to 3.8, with transition metals' the worst, and 18 bindings with a vacancy by 0.07 eV and up to 0.2, and all three heats at saturation were 0.3 to 0.7 eV too high; no compound was checked."}, "notes": ["One atom of Cu took the place of one of Nb or As in a supercell of 48 atoms that repeats every 9.8 Å, and the atoms were relaxed in the fixed cell. Each of two unlike sites was calculated.", "No site between the atoms was calculated. Each relaxation kept its starting symmetry, so a lower form with less would have been missed. Zero-point motion and the entropy of vibrations are left out."], "caution": "Some of these results are doubtful; see the notes after them.", "structure": {"cell": {"a": 3.458, "c": 11.763}, "sites": [["Nb", "4a", 0, 0, 0], ["As", "4a", 0, 0, 0.4178]], "relaxed_in": "r²SCAN", "starting_structure": "a measured one from the Crystallography Open Database"}, "values": {"replaces": "Nb", "heat_of_solution_from_its_element_eV": 2.15, "chemical_potential_of_the_replaced_atom_for_that_heat_from_its_element_eV": -1.35, "heat_of_solution_at_saturation_eV": 2.15, "change_of_volume_Å3_per_solute_atom": 0.1}, "ground_state": {"method": "r²SCAN", "program": "our DFT code", "energy_above_hull_meV_per_atom": 0, "magnetic_order": "none"}, "notes_on_the_results": {"notes": ["Its heat of solution on Nb is 2.15 eV, counted from fcc Cu (space group Fm-3m). That is for the growth of the host that favours the solute most, with a chemical potential, counted from the element at 0 K, of −1.35 eV for Nb, in equilibrium with solid NbAs₂ from the Materials Project. It would be 2.45 eV on As, in the growth that favours each. So those differences aren't site preferences. In a growth in which the host is poorest in Nb, the Cu prefers the site of Nb to that of As by 1.32 eV. In a growth in which the host is poorest in As, the Cu prefers the site of As to that of Nb by 0.71 eV. None of the compounds of Cu that were calculated would form first in that growth, so the heat at saturation is the same. The higher that is, the less dissolves.", "Relaxing moves the nearest atoms: 6 As by 0.01 Å inwards on average. By the cell's stress and the host's bulk modulus, each atom of Cu would hardly change the crystal's volume, by 0.1 Å³. The Cu has next to no moment.", "Only the neutral solute was calculated. The host's bands only touch or overlap slightly, so the real crystal may have a gap, and a charged solute may then cost less.", "The remaining notes are on the crystal's structure and ground state.", "Only estimates put some other structures of this formula higher, so one may still be lower. They rest partly on a stored DFT result in ABINIT's r²SCAN, shifted by a fit to the scale of our DFT code's r²SCAN, and partly on a structure that a learned potential relaxed, and DFT didn't.", "The ground state's bands, in r²SCAN, touch or overlap only slightly, and that functional can close a real gap."]}, "run_times": {"this_property": ["Choice of a supercell: 3 s on 16 vCPUs (AMD EPYC).", "Our DFT code, r²SCAN single point, 7 runs: from 20 s (4 atoms, 2,304 k-points) to 2.1 min (48 atoms, 192 k-points) on 16 vCPUs (AMD EPYC), summing to 7.6 min.", "Our DFT code, r²SCAN relaxation in a fixed cell, 4 runs (48 atoms, 3×3×3 k-mesh, 4 steps): 42 to 56 s each on 16 vCPUs (AMD EPYC), summing to 3.2 min.", "Together these used 2.9 vCPU-hours.", "Its runs, timed or not, include those on the perfect crystal, but not any shared ones behind its elements' energies and its competing phases."]}}